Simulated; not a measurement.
{"formula": "YVO3", "space_group": "Imma", "property": "orbital make-up of the electronic states", "method": {"name": "r²SCAN+U (U = 1 eV on V), with Löwdin's projections of the states", "program": "our DFT code", "known_error": "In our tests on eleven compounds of Cr to Ni, VASP's U, which acts on other orbitals than our DFT code's, gave the d states 1 to 9 points more of the valence edge, in one made the lowest empty state another band's, and moved the d states' centre up by up to 0.4 eV and the anion's p down by up to 0.6 in the five where those were compared, while another choice of orbitals often changes a share by 10 to 60% of itself."}, "notes": ["Our DFT code projects the states on free atoms' orbitals, made orthogonal by Löwdin's method, and our own script averages over energy, so counts and shares are approximate.", "A shell's centre is the mean energy of the middle 80% of its filled states, over all its element's atoms, and its marks are the means around their 10% and 90% points. Its count includes its share of the bonds, so a formally empty shell has one too.", "What a shell has below the lowest energy that is counted, as in the 2s bands of N, O and F, is left out, so its count can be short.", "Energies are from the valence-band top, and states are counted down to −12 eV. A shell may have gaps between its marks, so its centre is a mean and needn't be a level. Weight in a distant band can pull a mark far out, and the centre too.", "The U lowers the filled states of the shell that it acts on and raises the empty ones, so these figures depend on its size.", "The shares of the highest filled and the lowest empty state are means over any states that are degenerate with them. Those within 0.3 eV can differ, since a flatter band nearby can outweigh that state.", "The rest of the states lies in shells that aren't named, such as most elements' outer s, or in no orbital, as between the atoms. Most metals' empty p shells aren't projected on, so their neighbours' counts and shares take in part of that weight.", "The d shell of Y is wide enough to take in part of the neighbours' states, so its weight in the filled states can be too high.", "The remaining notes are on the crystal's structure and ground state.", "In our tests on oxides, the gap in r²SCAN with a U missed measured ones by 0.5 eV on average, and was about as often too wide as too narrow.", "r²SCAN+U can choose the wrong magnetic order, or give one to a crystal that really has none.", "With a U, an order of the d orbitals can distort a crystal far more than it really does."], "caution": "The crystal's structure or ground state is in some doubt; see the notes after the results.", "structure": {"cell": {"a": 5.343, "b": 7.89, "c": 5.389}, "sites": [["Y", "4e", 0, 0.25, 0.4794], ["V", "4a", 0, 0, 0], ["O", "4e", 0, 0.25, 0.8857], ["O", "8g", 0.25, 0.0664, 0.25]], "relaxed_in": "r²SCAN+U (U = 1 eV on V)", "starting_structure": "a calculated one from the Open Quantum Materials Database"}, "values": {"filled_shells": {"Y 4d": {"electrons_per_atom": 1.2, "centre_eV": -4.77, "lower_mark_eV": -6.3, "upper_mark_eV": -2.6}, "V 3d": {"electrons_per_atom": 3.1, "centre_eV": -2.47, "lower_mark_eV": -6.0, "upper_mark_eV": -0.1}, "O 2p": {"electrons_per_atom": 5.0, "centre_eV": -4.32, "lower_mark_eV": -6.1, "upper_mark_eV": -2.7}}, "shares_within_0.3_eV_of_the_valence_band_top_percent": {"V 3d": 77, "O 2p": 19, "Y 4d": 2, "the rest": 2}, "shares_within_0.3_eV_of_the_conduction_band_bottom_percent": {"V 3d": 82, "O 2p": 12, "Y 4d": 4, "the rest": 2}, "shares_of_the_highest_filled_state_percent": {"V 3d": 74, "O 2p": 23, "Y 4d": 1, "the rest": 2}, "shares_of_the_lowest_empty_state_percent": {"V 3d": 80, "O 2p": 11, "Y 4d": 6, "the rest": 3}}, "ground_state": {"method": "r²SCAN+U", "program": "our DFT code", "energy_above_hull_meV_per_atom": 60, "magnetic_order": "antiferromagnetic"}, "notes_on_the_results": {"notes": ["The remaining notes are on the crystal's structure and ground state.", "The crystal's relaxation began in space group R-3c with 10 atoms in the primitive cell, and didn't keep that symmetry.", "The crystal lies 60 meV per atom above another structure of this formula, a measured one (COD 1531189) in space group Pnma.", "The electrons with a U may settle in several states, and this is the lowest that a search found in this cell."]}, "run_times": {"this_property": ["Our DFT code, r²SCAN+U single point with density of states (20 atoms, 100 k-points, 847-point k-mesh for the density of states, spin-polarised): 37 s on 16 vCPUs (AMD EPYC)."]}}